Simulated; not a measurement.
{"formula": "SrCu2SnSe4", "space_group": "I222", "property": "electric field gradients and quadrupole couplings", "method": {"name": "r²SCAN+rVV10", "program": "dft", "known_error": "In our tests on 74 crystals, 83 quadrupole couplings of various elements lay typically 10% from the measured ones, and within 25% four times in five, though small ones can be far off."}, "notes": ["The gradients are for atoms at rest. Vzz is the tensor's principal value of largest size. A coupling is the size of eQVzz/h, for the isotope's tabulated quadrupole moment Q (Stone, IAEA, INDC(NDS)-0833, 2021).", "Spin–orbit coupling is left out, which can move the gradients at and beside Sn. In our tests it moved some heavy elements' by next to nothing, and Bi's in Bi₂Se₃ by over half.", "The remaining notes are on the crystal's structure and ground state.", "r²SCAN+rVV10 puts Cu's and Ag's filled d levels too high, so such a compound's gap is typically 0.6 to 1.1 eV too narrow, and can close."], "values": {"sites": {"Sr": {"Vzz_1e21_V_per_m2": 1.49, "asymmetry": 0.5, "isotope": "87Sr", "quadrupole_coupling_size_MHz": 11.0, "highest_NQR_line_MHz": 1.79}, "Cu": {"Vzz_1e21_V_per_m2": -7.75, "asymmetry": 0.18, "Vzz_axis": "towards a neighbouring Se", "isotope": "63Cu", "quadrupole_coupling_size_MHz": 41.2, "highest_NQR_line_MHz": 20.7}, "Sn": {"Vzz_1e21_V_per_m2": 0.43, "asymmetry": 0.3}, "Se": {"Vzz_1e21_V_per_m2": 26.6, "asymmetry": 0.52}}}, "structure": {"cell": {"a": 6.676, "b": 7.418, "c": 8.048}, "sites": [["Sr", "2a", 0, 0, 0], ["Cu", "4j", 0, 0.5, 0.1625], ["Sn", "2c", 0, 0, 0.5], ["Se", "8k", 0.2273, 0.1907, 0.3167]], "relaxed_in": "r²SCAN+rVV10", "starting_structure": "a calculated one from the Alexandria database"}, "ground_state": {"method": "r²SCAN+rVV10", "program": "dft", "energy_above_hull_meV_per_atom": 80, "magnetic_order": "none"}, "notes_on_the_results": {"notes": ["By Löwdin's projections, Cu's d orbitals hold 9.81 electrons, and dxy + dx²−y² − (dxz + dyz)/2 − dz² is +0.11, with z along the axis of Vzz. These counts move charge from anions to cations, so they compare only between sites with like neighbours, and to about 0.03 electron. A positive imbalance makes Vzz more positive, but uneven p orbitals, which aren't counted, often outweigh it."]}, "run_times": {"this_property": ["r²SCAN+rVV10 single point with electric field gradients (8 atoms, 192 k-points): 22 s on 4 vCPUs (AMD EPYC).", "r²SCAN+rVV10 single point (8 atoms, 192 k-points): 31 s on 4 vCPUs (AMD EPYC).", "Together these used 3.5 vCPU-minutes."]}}